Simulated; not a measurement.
{"formula": "Sc2ZrCo", "space_group": "Pnma", "property": "orbital make-up of the electronic states", "method": {"name": "r²SCAN, with Löwdin's projections of the states", "program": "our DFT code", "known_error": "In our tests on 61 crystals, our DFT code and VASP agreed within 0.05 eV on a centre and 1 point on a share nine times in ten, but another choice of orbitals often changes a share by 10 to 60% of itself, and typically moves a centre by 0.1 eV, or by 0.3 for an early metal's d and 0.7 for a metal's p."}, "notes": ["Our DFT code projects the states on free atoms' orbitals, made orthogonal by Löwdin's method, and our own script averages over energy, so counts and shares are approximate.", "A shell's centre is the mean energy of the middle 80% of its filled states, over all its element's atoms, and its marks are the means around their 10% and 90% points. Its count includes its share of the bonds, so a formally empty shell has one too.", "Energies are from the Fermi level, and states are counted down to −12 eV, or −17 for Sc 3d and Zr 4d. A shell may have gaps between its marks, so its centre is a mean and needn't be a level. Weight in a distant band can pull a mark far out, and the centre too.", "Densities of states are of both spins, and are converged to about 5%, except beside narrow peaks and in dips. Those at the Fermi level are averaged over about 0.1 eV, so beside a steep edge they take in its tail.", "The rest of the states lies in shells that aren't named, such as most elements' outer s, or in no orbital, as between the atoms. Most metals' empty p shells aren't projected on, so their neighbours' counts and shares take in part of that weight.", "The d shell of Sc is wide enough to take in part of the neighbours' states, so its weight in the filled states and at the Fermi level can be too high.", "The remaining notes are on the crystal's structure and ground state.", "r²SCAN puts the magnetic metals Cr, Fe and Co too low in energy beside many of their compounds, so one that has been made can seem unstable, most of all where that element is among its competing phases."], "structure": {"cell": {"a": 6.32, "b": 8.787, "c": 5.81}, "sites": [["Sc", "8d", 0.1765, 0.0642, 0.1785], ["Zr", "4c", 0.0388, 0.25, 0.6259], ["Co", "4c", 0.3919, 0.25, 0.4673]], "relaxed_in": "r²SCAN", "starting_structure": "a calculated one from the Alexandria database"}, "values": {"filled_shells": {"Sc 3d": {"electrons_per_atom": 1.8, "centre_eV": -1.45, "lower_mark_eV": -2.8, "upper_mark_eV": -0.3}, "Zr 4d": {"electrons_per_atom": 3.2, "centre_eV": -1.68, "lower_mark_eV": -3.0, "upper_mark_eV": -0.3}, "Co 3d": {"electrons_per_atom": 8.0, "centre_eV": -1.92, "lower_mark_eV": -2.6, "upper_mark_eV": -1.1}}, "states_at_the_fermi_level_per_eV_per_atom": 1.02, "mean_states_per_eV_per_atom_in_ranges_from_the_fermi_level": {"−1.5 to 0 eV": 0.91, "−0.3 to 0 eV": 0.92, "0 to 0.3 eV": 1.11, "0 to 1.5 eV": 1.26}, "shares_at_the_fermi_level_percent": {"Sc 3d": 39, "Zr 4d": 29, "Co 3d": 14, "the rest": 17}, "states_at_the_fermi_level_per_eV_per_atom_of_its_element": {"Sc 3d": 0.8, "Zr 4d": 1.19, "Co 3d": 0.58}}, "ground_state": {"method": "r²SCAN", "program": "our DFT code", "energy_above_hull_meV_per_atom": 49, "magnetic_order": "none"}, "notes_on_the_results": {"notes": ["Within 1.5 eV of the Fermi level the density of states, per eV and atom and averaged over about 0.1 eV, is highest (1.86) at +1.25 eV. Within 1.5 eV of the Fermi level it is lowest (0.70) at −1.20 eV."]}, "run_times": {"this_property": ["Our DFT code, r²SCAN single point with density of states (16 atoms, 144 k-points, 1,056-point k-mesh for the density of states): 67 s on 16 vCPUs (AMD EPYC)."]}}